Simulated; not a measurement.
{"formula": "Mn3O4", "space_group": "I4_1/amd", "property": "the elastic constants, and the bulk, shear and Young's moduli, in a hybrid", "method": {"name": "small strains in a hybrid, starting from the crystal as relaxed in r²SCAN0", "program": "dft", "run_in": "r²SCAN0", "as_run": ["The DFT code strained the relaxed crystal in r²SCAN0. Its stresses aren't corrected for its coarse k-mesh, since r²SCAN may not hold this insulator's state."], "in_general": "The crystal is strained slightly along each independent direction, in the hybrid that relaxed it and its own magnetic order. Each cell's atoms are relaxed on a coarse k-mesh, and r²SCAN's change of stress on a fine one corrects for that, except in a magnetic or correlated insulator, or where a strain nearly closes r²SCAN's gap. The moduli are Hill's means at 0 K. The DFT code relaxes the crystal and each strained cell's atoms, and gives the stresses. Our own scripts combine them and fit the constants."}, "caution": "Some of these results are doubtful; see the notes after them.", "structure": {"origin_choice": 2, "cell": {"a": 5.738, "c": 9.423}, "sites": [["Mn", "4a", 0, 0.75, 0.125], ["Mn", "8d", 0, 0, 0.5], ["O", "16h", 0, 0.0291, 0.2584]], "relaxed_in": "r²SCAN0", "starting_structure": "a measured one from the Crystallography Open Database"}, "values": {"bulk_modulus_in_GPa": 155, "shear_modulus_in_GPa": 56, "Young's_modulus_in_GPa": 150}, "notes_on_the_results": {"notes": ["The DFT code strained the relaxed crystal in r²SCAN0. Its stresses aren't corrected for its coarse k-mesh, since r²SCAN may not hold this insulator's state.", "Elastic constants in GPa (atoms relaxed under strains of about 1%, x along a and y in the plane of a and b, averaged over magnetic domains): C₁₁ = 304, C₁₂ = 87.1, C₁₃ = 115, C₃₃ = 185, C₄₄ = 61.1, C₆₆ = 27.3.", "A polycrystal, by Hill's mean: bulk modulus 155 GPa, shear modulus 56.0 GPa, Young's modulus 150 GPa, Poisson's ratio 0.34."]}, "run_times": {"this_calculation": ["r²SCAN0 relaxation in a fixed cell for the elastic constants, 7 runs (14 atoms, 32 k-points, spin-polarised): from 3.3 min (3 steps) to 18 min (5 steps) on 16 vCPUs, summing to 66 min."]}}